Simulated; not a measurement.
{"formula": "La2PtAuZn4", "space_group": "Amm2", "property": "optical response and colour of a metal", "method": {"name": "r²SCAN", "program": "dft", "known_error": "In our tests on 21 metals, its reflectance near 633 nm missed the measured one by 4 percentage points in the median, but by 19 to 28 in copper, TiN and AuAl₂, and in an earlier test by 38 in VN."}, "notes": ["The spectrum is that of independent particles, without local fields or spin–orbit coupling. The free electrons' damping isn't calculated, but taken as 0.1 eV. The transitions between bands are smeared by 0.1 eV, and their lifetimes, which would smooth peaks and dips, are left out.", "A reflectance is a flat surface's at normal incidence, and the colour is that of its mirror reflection in daylight. They and ε are means over polarisations. The film is free-standing and has that mean ε, and the sunlight is AM1.5G. The sphere is far smaller than the wavelength, and a value for a range is a mean over photon energy.", "r²SCAN misplaces the f levels of La, so the transitions from or to them are unreliable.", "The lowest plasmon is taken as the first energy at which ε₁ rises through zero with an ε₂ under 2, or under 5 if that zero is sharp. The strongest peak of energy loss can lie far higher. Over 8 eV ε₁ often grazes zero, so the plasmon can be many eV wide, and another zero could have counted. Its energy hasn't been tested against measurement."], "values": {"unscreened_plasma_energy_of_free_electrons_eV": 3.81, "least_unscreened_plasma_energy_over_polarisations_eV": 3.07, "polarisation_of_plasmon_and_onset": "along b", "lowest_plasmon_eV": 12.56, "interband_onset_eV": null, "reflectance_percent": {"450 nm": 52, "550 nm": 56, "633 nm": 54, "650 nm": 54}, "permittivity_at_633_nm": {"ε1": -0.72, "ε2": 20}, "interband_ε2": {"0.5 eV": 72, "0.75 eV": 47, "1 eV": 34, "1.25 eV": 26, "1.5 eV": 18, "2 eV": 19, "3 eV": 11, "5 eV": 6.1}, "plasmonic_quality_−ε1/ε2_at_633_nm": 0.04, "colour_CIELAB": {"L*": 79, "a*": -3, "b*": 3, "C*": 4}, "sunlight_absorbed_by_an_opaque_piece_percent": 40, "daylight_through_a_10_nm_film_percent": 23, "width_of_hyperbolic_range_eV": 0.0, "absorption_of_a_small_sphere_in_water_um2_per_um3": {"400 to 700 nm": 17, "700 to 1350 nm": 6.0}, "mean_interband_ε2_from_800_to_2500_nm": 36}, "structure": {"cell": {"a": 7.06, "b": 4.538, "c": 10.065}, "sites": [["La", "2a", 0, 0, 0], ["La", "2b", 0.5, 0, 0.1669], ["Pt", "2a", 0, 0, 0.2872], ["Au", "2b", 0.5, 0, 0.873], ["Zn", "4c", 0.1843, 0, 0.7127], ["Zn", "4c", 0.3091, 0, 0.4499]], "relaxed_in": "r²SCAN", "starting_structure": "a calculated one from the Open Quantum Materials Database"}, "ground_state": {"method": "r²SCAN", "program": "dft", "energy_above_hull_meV_per_atom": 24, "magnetic_order": "none"}, "notes_on_the_results": {"notes": ["The free electrons' plasma energy is 3.81 eV (3.8 along a, 4.4 along b and 3.1 along c). The plasmon is given for light polarised along b, where the crystal conducts best. That polarisation's ε₁ first rises through zero at 4.01 eV, but with an ε₂ of 5.9 that is too damped to count as a plasmon. The lowest zero that is sharp, or has little loss, is the plasmon at 12.56 eV.", "For light polarised along b, the ε₂ of the transitions between bands is already over 1 at 0.3 eV, the lowest energy that is looked at, so no onset is given. A clear window, in which it stays under 1 just above the plasmon, is looked for only where the plasmon lies under 5 eV.", "At 633 nm, by axis, ε is −0.89 + 15i along a, −3.9 + 19i along b and 2.7 + 26i along c. Depending on the polarisation, it reflects 50% along a, 57% along b and 56% along c, a contrast of 7 points.", "The absorption of a small sphere of it in water has no strong, clear peak between 0.5 and 5 eV, but rises to 76 μm² per μm³ by 5 eV. The sphere's plasmon needs ε₁ near −3.5 and a small ε₂.", "From 1.45 eV to 2.20 eV, ε₁ is negative for one polarisation and positive for another, and that is the widest of several such stretches. But to count as hyperbolic it has to be larger in size than ε₂ in both, and no such range is 0.05 eV wide. Within that stretch it comes nearest at 1.68 eV, where ε is −4.4 + 15i along a, −5.3 + 21i along b and 6.5 + 23i along c."]}, "run_times": {"this_property": ["r²SCAN single point with independent-particle optics (8 atoms, 360 k-points, 131 bands, k·p interpolation between the k-points): 2.5 min on 4 vCPUs (AMD EPYC)."]}}